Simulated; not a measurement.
{"subject": "Diffusion of one Co adatom on Ru(10-10)", "series": ["Adatoms on Ru(10-10), in which the adatom changes", "Co adatoms on metals' hcp (10-10) faces, in which the substrate's metal changes"], "substrate": "The cell has Ru₆₄ and one adatom, in 10.76 × 8.49 Å at 90°, and is 23.3 Å high. It was cut from the hcp crystal (a = 2.691 Å in PBEsol, and r²SCAN+rVV10's c/a of 1.577), with close-packed rows along x, and its lowest 24 atoms are held. The clean slab was relaxed in each semilocal method, also from one random shake, which found nothing lower by over 0.02 eV. No other reconstruction was tried, whatever the real face does.", "method": {"PBEsol": "Plane-wave PAW in the DFT code, with a cutoff of 420 eV (the middle of a smooth one), 3 × 4 k-points shifted off Γ, Gaussian smearing of 0.15 eV extrapolated to zero, and a dipole correction. Spin is collinear, with a free moment. Each site and saddle is converged to 0.03 eV/Å on DFT's own forces, and each saddle's DFT curvature along its path is negative or nearly zero, unless a doubt says otherwise. Forces had an SCF tolerance of 1e-6 eV an atom, which is looser than the default. Each energy had the default, and the program's search for lower electronic states. In a magnetic slab that search keeps the order of the slab's moments.", "r²SCAN+rVV10": "Converged in the same way at its own lattice constant (+0.2%), with a cutoff of 510 eV. PBEsol's points didn't give its barriers, so it had a search of its own, from those paths.", "RPBE": "Converged in the same way at its own lattice constant (+1.6%), with a cutoff of 420 eV. Its points began at PBEsol's, and it had no search of its own for other sites or paths.", "search": "The learned potential PET-OMat-S v1.0.0 and then PET-MAD-S v1.6.0, corrected to this case's 19 PBEsol points, proposed the structures. From 10 unlike places it found 1 site and traced 2 paths between sites, and 1 exchange with one surface atom, of which DFT followed the lowest if it came within about 0.6 eV of the hops. Every energy here is DFT's, but which sites a saddle joins, and the stability of each point in other directions, rest on that corrected potential. An exchange that DFT didn't follow can still end far below the adatom's lowest site.", "left_out": "The energies have no zero-point or thermal part, and no spin–orbit coupling. The cell is neutral, and the surface has no defects but those named."}, "known_errors": ["Against 87 measured barriers on flat faces, mostly of metals, r²SCAN+rVV10's median error is 26% (0.08 eV), more often too high than too low, which misses our mark of 20%. Between cases that share an adatom or a substrate and differ by over 0.1 eV, it has the right order in 169 of 186 pairs, with a mean error of 47% of the mean difference. The measurements have errors too, and those of different laboratories sometimes differ severalfold. On the 67 that all three have, the median errors are 25% in r²SCAN+rVV10, 26% in PBEsol and 19% in RPBE.", "Against 26 measured adsorption energies of metal atoms, nearly all on metals, r²SCAN+rVV10's median error is 26% (0.53 eV; always guessing the measured median gives 15%), and it binds too strongly in 21. That misses our mark of 10%.", "A harder search from other starts, begun on another potential, was made for 24 random cases of this sort. It changed none of 31 barriers by over 0.03 eV, and 2 more had a value in only one of the searches. Rearranged structures are only met by chance, and it met one over 0.1 eV below the usual search's lowest in 1 of those cases. In one its lowest site was 1.6 eV (20%) higher.", "In 15 random cases on flat metals, two more layers with a finer k-mesh and more vacuum changed barriers by a mean of 0.01 eV (2% of their mean size) and at most 0.03 eV, and adsorption energies by a mean of 0.04 eV (1% or less of their mean size) and at most 0.14 eV. In 1 case the larger cell gave no barrier. In one more the two cells' lowest sites were unlike structures, 2.8 eV apart.", "In 11 random cases on flat metals, a wider cell changed barriers by a mean of 0.01 eV (3% of their mean size) and at most 0.07 eV, and adsorption energies by a mean of 0.04 eV (1% of their mean size) and at most 0.11 eV. In one more the two cells' lowest sites were unlike structures, 1.1 eV apart."], "meanings": "An adsorption energy is from the clean slab and the free atom, and is negative where the atom binds. A barrier for hopping is the highest saddle on the lowest route that was found from the adatom's lowest site to a copy of it, less that site's energy. A structure counts as rearranged, and not as a site, if an atom of the slab has left its place, or if the adatom lies over 2 Å below where it would touch the slab from above (by covalent radii).", "doubts": ["Some of these results are doubtful; see the notes after them."], "energies_eV": {"barrier for hopping, in the easiest direction": {"PBEsol": 0.412, "RPBE": 0.368}, "barrier for hopping, in any other direction": {"PBEsol": 1.052, "r²SCAN+rVV10": 1.056, "RPBE": 0.866}, "adsorption energy": {"PBEsol": -5.21, "r²SCAN+rVV10": -4.466, "RPBE": -3.886}}, "not_found": ["r²SCAN+rVV10 has no barrier for hopping in the easiest direction, as it didn't converge on a saddle at the top of the path."], "agreement_between_methods": ["The barrier for hopping spans 0.044 eV among these 2 methods, or 11% of their mean size.", "The adsorption energy spans 1.324 eV among these 3 methods, or 29% of their mean size.", "They agree on the sign of each energy that more than one of them gives."], "rates_per_second": {"about": "At 25, 100, 250 and 400 °C, for crossing one copy of that saddle from the site that its barrier counts from, by transition-state theory with no tunnelling or recrossing. Every method takes PBEsol's prefactors, which treat the adatom alone, on a held slab, as a quantum harmonic oscillator. The prefactors haven't been checked against measurements, and an error of 0.1 eV in a barrier changes a rate 49-fold at 25 °C and 5.6-fold at 400 °C.", "hopping, in the easiest direction": {"prefactor": "8.1e12, 8.0e12, 8.0e12, 8.0e12 (from vibrations of 2.8, 3.9 and 7.1 THz at the site, and 1.3 and 7.5 THz across the saddle)", "PBEsol": "8.8e5, 2.2e7, 8.6e8, 6.6e9", "RPBE": "4.9e6, 8.6e7, 2.3e9, 1.4e10", "fastest_over_slowest": "5.5, 3.9, 2.7, 2.1"}, "hopping, in any other direction": {"prefactor": "2.3e12, 2.3e12, 2.3e12, 2.3e12 (from vibrations of 2.8, 3.9 and 7.1 THz at the site, and 4.9 and 6.8 THz across the saddle)", "PBEsol": "3.8e-6, 1.4e-2, 1.7e2, 3.1e4", "r²SCAN+rVV10": "3.3e-6, 1.3e-2, 1.5e2, 2.9e4", "RPBE": "5.3e-3, 4.6e0, 1.0e4, 7.6e5", "fastest_over_slowest": "1.6e3, 3.7e2, 68, 26"}}, "routes_in_PBEsol": {"barrier for hopping, in the easiest direction": "The route runs along the close-packed rows. On the corrected potential the route has 1 move, of 2.7 Å, and advances by (2.7, 0.0) Å.", "barrier for hopping, in any other direction": "The route runs across the close-packed rows. On the corrected potential the route has 1 move, of 4.2 Å, and advances by (0.0, 4.2) Å."}, "sites_and_saddles_in_PBEsol": {"lowest site": {"place": "a long bridge, in the trough", "nearest_neighbours_A": "2 Ru at 2.42, 2 Ru at 2.49", "height_over_the_clean_slab's_outermost_atom_A": 1.33, "most_displaced_atom_of_the_slab": "Ru, by 0.03 Å", "adatom's_Bader_charge_e": 0.14, "adatom's_Hirshfeld_moment_muB": 1.67, "cell's_moment_muB": 1.06, "change_in_the_work_function_eV": -0.23, "atoms_around_the_adatom_A": "Co 0.00 0.00 0.00; Ru 1.37 0.00 -1.99; Ru -1.37 0.00 -1.99; Ru 0.00 2.12 -1.30; Ru 0.00 -2.12 -1.30; Ru 2.69 2.13 -1.31; Ru -2.69 2.13 -1.31; Ru -2.69 -2.13 -1.31; Ru 2.69 -2.13 -1.31"}, "saddle of the hop in the easiest direction": {"energy_over_the_lowest_site_eV": 0.412, "place": "0.3 Å from a hollow of the trough", "nearest_neighbours_A": "1 Ru at 2.21, 2 Ru at 2.62", "height_over_the_clean_slab's_outermost_atom_A": 1.4, "most_displaced_atom_of_the_slab": "Ru, by 0.15 Å", "adatom's_Bader_charge_e": 0.14, "adatom's_Hirshfeld_moment_muB": 1.75, "cell's_moment_muB": 1.6, "change_in_the_work_function_eV": -0.2, "adatom's_rough_share_of_the_motion_along_the_path": 0.98, "atoms_around_the_adatom_A": "Co 0.00 0.00 0.00; Ru 0.00 0.28 -2.20; Ru 1.31 -1.83 -1.35; Ru -1.31 -1.83 -1.35; Ru 1.31 2.35 -1.35; Ru -1.32 2.35 -1.35; Ru 2.70 0.26 -2.04; Ru -2.70 0.26 -2.04; Ru 0.00 -1.88 -3.61"}, "saddle of the hop in another direction": {"energy_over_the_lowest_site_eV": 1.052, "place": "a short bridge, on a row", "nearest_neighbours_A": "2 Ru at 2.23", "height_over_the_clean_slab's_outermost_atom_A": 1.76, "most_displaced_atom_of_the_slab": "Ru, by 0.13 Å", "adatom's_Bader_charge_e": 0.12, "adatom's_Hirshfeld_moment_muB": 1.77, "cell's_moment_muB": 1.68, "change_in_the_work_function_eV": -0.34, "adatom's_rough_share_of_the_motion_along_the_path": 0.97, "atoms_around_the_adatom_A": "Co 0.00 0.00 0.00; Ru -1.45 0.00 -1.70; Ru 1.46 0.00 -1.69; Ru 0.00 2.08 -2.39; Ru 0.00 -2.09 -2.39; Ru 0.00 0.00 -3.97; Ru -2.70 2.12 -2.42; Ru -2.70 -2.12 -2.42"}}, "in_the_other_searches": {"r²SCAN+rVV10": {"lowest site": {"place": "a long bridge, in the trough", "nearest_neighbours_A": "2 Ru at 2.49, 2 Ru at 2.53", "size_of_the_adatom's_moment_muB": 2.3}}}, "clean_surface": {"work_function_eV": {"PBEsol": 4.86, "r²SCAN+rVV10": 4.87, "RPBE": 4.57}, "top_layer's_d_band_centre_from_the_Fermi_level_eV": {"PBEsol": {"Ru": -1.56}}, "largest_Hirshfeld_moment_of_an_atom_muB": {"PBEsol": 0.0, "r²SCAN+rVV10": 0.99, "RPBE": 0.15}}, "free_atom": {"moment_muB": {"PBEsol": 3.0, "r²SCAN+rVV10": 3.0, "RPBE": 3.0}}, "notes_on_the_results": {"doubts": ["For the clean slab, the program warned in RPBE that it couldn't confirm the electronic state as the lowest.", "The clean slab is magnetic in r²SCAN+rVV10 (up to 0.99 μB on an atom) and RPBE (up to 0.15 μB on an atom), but not in PBEsol. That magnetism may be an error of the functional, which its values then carry."]}, "run_times": ["r²SCAN+rVV10 relaxation of a bulk metal in the DFT code (2 atoms): 12 s on 8 vCPUs (AMD EPYC).", "r²SCAN+rVV10 relaxation of a clean slab (64 atoms): 2,455 s on 16 vCPUs (AMD EPYC).", "PBEsol relaxation of a bulk metal in the DFT code (2 atoms): 8 s on 8 vCPUs (AMD EPYC).", "PBEsol relaxation of a clean slab, 2 runs (64 atoms): 76 to 280 s each on 16 vCPUs (AMD EPYC).", "search for sites and paths on the learned potential PET-OMat-S v1.0.0 (65 atoms): 61 s on 8 vCPUs (Intel Xeon).", "PBEsol single points that steer the search in the DFT code, 4 runs (65 atoms): 208 to 415 s each on 16 vCPUs (Intel Xeon, Intel Xeon 6975P-C, Intel Xeon Platinum 8488C).", "search for sites and paths on the learned potential PET-MAD-S v1.6.0, corrected to the DFT points so far, 4 runs (65 atoms): 103 to 347 s each on 8 vCPUs (AMD EPYC, Intel Xeon).", "PBEsol points that settle a minimum, and its search for lower states, in the DFT code (65 atoms): 598 s on 16 vCPUs (AMD EPYC).", "PBEsol points that settle a saddle, and its search for lower states, in the DFT code, 2 runs (65 atoms): 619 to 684 s each on 16 vCPUs (AMD EPYC, AMD EPYC 9755).", "PBEsol single point of a clean slab, with the search for lower states, in the DFT code (64 atoms): 304 s on 16 vCPUs (AMD EPYC).", "PBEsol states of a free atom in the DFT code (1 atoms): 26 s on 8 vCPUs (AMD EPYC).", "PBEsol single points for the adatom's vibrations in the DFT code, 3 runs (65 atoms): 350 to 990 s each on 16 vCPUs (AMD EPYC, Intel Xeon, Intel Xeon 6975P-C).", "r²SCAN+rVV10 single point of a clean slab, with the search for lower states, in the DFT code (64 atoms): 709 s on 16 vCPUs (AMD EPYC).", "r²SCAN+rVV10 states of a free atom in the DFT code (1 atoms): 152 s on 8 vCPUs (AMD EPYC).", "r²SCAN+rVV10 points that settle a minimum, and its search for lower states, in the DFT code, 2 runs (65 atoms): 810 to 1,709 s each on 16 vCPUs (AMD EPYC, Intel Xeon).", "r²SCAN+rVV10 points that settle a saddle, and its search for lower states, in the DFT code, 2 runs (65 atoms): 2,428 to 7,184 s each on 16 vCPUs (AMD EPYC, Intel Xeon 6975P-C).", "search for sites and paths on the learned potential PET-OMat-S v1.0.0, corrected to the DFT points so far, 5 runs (65 atoms): 98 to 209 s each on 8 vCPUs (AMD EPYC, Intel Xeon).", "r²SCAN+rVV10 single points that steer the search in the DFT code, 2 runs (65 atoms): 1,179 to 1,893 s each on 16 vCPUs (Intel Xeon 6975P-C).", "r²SCAN+rVV10 points that settle a saddle, and its search for lower states, in the DFT code, 3 runs (65 atoms): 299 to 389 s each on one H100.", "RPBE relaxation of a bulk metal in the DFT code (2 atoms): 8 s on 8 vCPUs (AMD EPYC).", "RPBE relaxation of a clean slab, 2 runs (64 atoms): 275 to 700 s each on 16 vCPUs (AMD EPYC).", "RPBE single point of a clean slab, with the search for lower states, in the DFT code (64 atoms): 971 s on 16 vCPUs (AMD EPYC).", "RPBE states of a free atom in the DFT code (1 atoms): 30 s on 8 vCPUs (AMD EPYC).", "RPBE points that settle a minimum, and its search for lower states, in the DFT code (65 atoms): 1,242 s on 16 vCPUs (Intel Xeon 6975P-C).", "RPBE points that settle a saddle, and its search for lower states, in the DFT code, 2 runs (65 atoms): 1,533 to 2,489 s each on 16 vCPUs (Intel Xeon, Intel Xeon 6975P-C)."]}